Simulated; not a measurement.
{"formula": "Ca4PI5", "space_group": "C2/m", "property": "relaxed structure and formation energy", "method": {"name": "r²SCAN+rVV10", "program": "our DFT code"}, "notes": ["A learned potential took the relaxation's first steps, and DFT finished it. No distortion of lower symmetry was looked for, except any that an order of spins or orbitals brings, so the crystal may be unstable against one.", "The values with spin–orbit coupling rest on a further run, with no atom moved. All the others leave it out. In our tests on six compounds, our DFT code and VASP differed by 0.01 eV per atom on average in the coupling's effect on the formation energy.", "The hull is built from a list of measured and predicted phases of these elements, in the same method. Most of those were relaxed by a learned potential and then loosely by DFT, which in a few left the potential's cell as it was.", "A label such as Ca1 counts that element's sites, in the structure's order.", "The formation energy is relative to fcc Ca, black P (measured enthalpies usually start from red P or else from white P, which lies higher) and solid I₂.", "Our list of phases has no other structure of this formula, so none was compared.", "The gap of a halide in r²SCAN+rVV10 is typically 25 to 35% too narrow, by our tests."], "structure": {"cell": {"a": 19.142, "b": 4.345, "c": 8.679, "beta": 103.62}, "sites": [["Ca", "4i", 0.1528, 0, 0.0838], ["Ca", "4i", 0.4982, 0, 0.7778], ["P", "2a", 0, 0, 0], ["I", "2c", 0, 0, 0.5], ["I", "4i", 0.3301, 0, 0.1692], ["I", "4i", 0.331, 0, 0.6575]], "relaxed_in": "r²SCAN+rVV10", "before_relaxation": {"source": "a calculated one from the Alexandria database", "space_group": "C2/m", "cell": {"a": 19.491, "b": 4.387, "c": 8.855, "beta": 103.08}, "sites": [["Ca", "4i", 0.1503, 0, 0.0806], ["Ca", "4i", 0.499, 0, 0.7803], ["P", "2a", 0, 0, 0], ["I", "2c", 0, 0, 0.5], ["I", "4i", 0.3302, 0, 0.1653], ["I", "4i", 0.3339, 0, 0.6658]]}}, "values": {"formation_energy_eV_per_atom": -1.776, "energy_above_hull_meV_per_atom": 9, "cohesive_energy_eV_per_atom": 3.74, "band_gap_eV": 2.39, "gap_is_direct": false, "least_direct_gap_eV": 2.45, "density_g_per_cm3": 3.91, "volume_Å3_per_atom": 35.08, "magnetic_order": "none", "formation_energy_with_spin_orbit_eV_per_atom": -1.761, "band_gap_with_spin_orbit_eV": 2.37, "least_direct_gap_with_spin_orbit_eV": 2.44, "dimensions_of_bonding": 3, "is_polar": false, "nearest_neighbours_Å": {"Ca–P": 2.84, "Ca–I": 3.09}, "neighbours": {"Ca1": "1 P at 2.84 Å and 5 I (2 at 3.09, 2 at 3.16 and 1 at 3.30 Å) [CaPI₅ octahedron, angles 83 to 96°]", "Ca2": "2 P at 2.90 Å and 4 I (1 at 3.12, 1 at 3.21 and 2 at 3.25 Å) [CaP₂I₄ octahedron, angles 84 to 97°]", "P": "6 Ca (2 at 2.84 and 4 at 2.90 Å)", "I1": "4 Ca at 3.25 Å", "I2": "4 Ca (2 at 3.16, 1 at 3.21 and 1 at 3.30 Å)", "I3": "3 Ca (2 at 3.09 and 1 at 3.12 Å)"}, "shortest_distances_of_other_pairs_Å": {"Ca–Ca": 3.84}, "lowest_mixture_of_other_formulas": [{"formula": "Ca3PI3", "space_group": "I4_132", "share_of_atoms": 0.7, "formation_energy_eV_per_atom": -1.758, "structure_is_from": "the Materials Project"}, {"formula": "CaI2", "space_group": "P-3m1", "share_of_atoms": 0.3, "formation_energy_eV_per_atom": -1.849, "structure_is_from": "the Materials Project"}], "energy_above_that_mixture_meV_per_atom": 9}, "notes_on_the_results": {"notes": ["Through its 1 P and 5 I, Ca1 shares edges with 8 Ca, and corners with 2 Ca (Ca–P/I–Ca 175 to 180°). Through its 2 P and 4 I, Ca2 shares edges with 8 Ca, and corners with 5 Ca (Ca–P/I–Ca 175 to 180°).", "The relaxed crystal is itself among the listed phases, one from Alexandria.", "No moments survive from a start with parallel spins.", "The band gap is indirect, from Γ to the zone-boundary point k = (0.5, 0.5, 0). The least direct gap lies at the zone-boundary point k = (1, 0, 0). Here k is in the reciprocal axes of the conventional cell."], "on_the_method": {"known_error": "On compounds with a large volume per atom in our tests, it missed measured formation enthalpies by 0.06 eV per atom and volumes by 1.7% on average. Its competing phases and elements may have used any of our builds. Put on one zero, their energies agreed within 0.13 meV per atom in nine of ten, but about one magnetic run in fifty ended in another state."}}, "run_times": {"relaxation_and_ground_state": ["The learned potential PET-MAD, first guess at the structure, which DFT may not use (10 atoms): 13 s on 4 vCPUs (Intel Xeon).", "Our DFT code, r²SCAN+rVV10 single point, 2 runs (10 atoms): 11 s (25 k-points) and 29 s (36 k-points, spin-polarised) on 4 vCPUs (AMD EPYC).", "Our DFT code, r²SCAN+rVV10 relaxation, 2 runs (10 atoms): 12 s (36 k-points, 6 steps) and 17 s (135 k-points, 2 steps) on 16 vCPUs (AMD EPYC).", "Our DFT code, r²SCAN+rVV10 single point with band energies, 2 runs (10 atoms, 36 k-points): 7 s (bands at 32 k-points) and 10 s (bands at 65 k-points) on 16 vCPUs (AMD EPYC).", "Our DFT code, r²SCAN+rVV10+SOC single point with band energies (10 atoms, 25 k-points, bands at 10 k-points): 13 s on 16 vCPUs (AMD EPYC).", "Together these used 19 vCPU-minutes."]}}